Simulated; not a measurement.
{"formula": "MoFe2P12", "space_group": "Pbcn", "property": "band gap under pressure", "method": {"name": "r²SCAN, from cells of slightly less and more volume with the shape and atoms relaxed, at 0 K", "program": "dft", "known_error": "In our tests of r²SCAN on nine mostly stiff crystals without moments, the gap's dE/d ln V was on average 1.0 eV from the measured one and its dE/dP 7 meV per GPa, though a soft crystal's error per GPa can be many times that."}, "notes": ["The remaining notes are on the crystal's structure and ground state.", "r²SCAN puts the magnetic metals Cr, Fe and Co too low in energy beside many of their compounds, so one that has been made can seem unstable, most of all where that element is among its competing phases."], "caution": "Some of these results are doubtful; see the notes after them.", "values": {"gap_slope_with_pressure_meV_per_GPa": 4.3, "gap_slope_with_log_volume_eV": -0.66, "least_direct_gap_slope_with_log_volume_eV": -1.1, "hydrostatic_bulk_modulus_GPa": 154}, "structure": {"cell": {"a": 13.734, "b": 5.676, "c": 11.102}, "sites": [["Mo", "4c", 0, 0.1001, 0.25], ["Fe", "8d", 0.1505, 0.3961, 0.5417], ["P", "8d", 0.0081, 0.2461, 0.6012], ["P", "8d", 0.0872, 0.4381, 0.3559], ["P", "8d", 0.0917, 0.235, 0.0609], ["P", "8d", 0.1686, 0.016, 0.8044], ["P", "8d", 0.1893, 0.3807, 0.7295], ["P", "8d", 0.2025, 0.0315, 0.5002]], "relaxed_in": "r²SCAN", "starting_structure": "a measured one from the Crystallography Open Database"}, "ground_state": {"method": "r²SCAN", "program": "dft", "energy_above_hull_meV_per_atom": 3, "band_gap_eV": 0.11, "magnetic_order": "none"}, "notes_on_the_results": {"notes": ["With 1% less and more volume (steps of 0.01 in ln V), and the shape and atoms relaxed, the pressure changes by +1.58 and −1.51 GPa, which is a bulk modulus of 154 GPa. Each 1% of volume changes a by 0.32%, b by 0.36% and c by 0.33%.", "The r²SCAN gap changes by +7 meV when squeezed and by −6 meV when stretched, so dE/d ln V is −0.66 eV and dE/dP is 4.3 meV per GPa.", "The least direct gap changes by +11 meV when squeezed and by −11 meV when stretched, so its dE/d ln V is −1.10 eV and its dE/dP is 7.1 meV per GPa.", "A slope of under 1 eV in the volume is within the method's error, so even its sign is unsure.", "The remaining notes are on the crystal's structure and ground state.", "In r²SCAN, a gap as narrow as this crystal's is often half the real one, or less."]}, "run_times": {"this_property": ["r²SCAN relaxation in a fixed cell, 6 runs (60 atoms, 60 k-points): from 23 s (1 step) to 1.9 min (4 steps) on 16 vCPUs, summing to 6.1 min.", "r²SCAN single point with band energies, 3 runs (60 atoms, 36 k-points): from 43 s to 52 s (both of those: bands at 68 k-points) on 16 vCPUs (AMD EPYC), summing to 2.4 min.", "Together these used 2.2 vCPU-hours."]}}